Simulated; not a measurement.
{"step": "Al(N(CH3)2)(Me-amd)* → Al(Me-amd)* + N(CH3)2*", "abbreviations": {"Me-amd": "N,N'-dimethylacetamidinate, C4H9N2"}, "face": "CoAl(110)", "about": "Part of a network of reactions for the thermal atomic layer deposition of CoAl on itself. The slab was cut from the crystal at rev-vdW-DF2's lattice (a = 2.839 Å), and is 6.2 Å thick, with its lowest 50% of atoms held and Al and Co outermost. It's the face that NiAl and RhAl have lowest in rev-vdW-DF2, and its surface energy is 5% above that of CoAl's own lowest, (210), at the middle of the film's range of chemical potentials. In rev-vdW-DF2's tests of this slab with Cl, CO and an adatom, a finer k-mesh than the energies' moved an energy of adsorption by up to 0.02 eV (0.8%), a wider cell (where the site was the same) by 0.006 eV (0.3%), and more held layers by 0.04 eV (1.9%), where the percentages are of those energies' mean size. The clean slab has no moment in rev-vdW-DF2, but r²SCAN+rVV10 has a magnetic state that is 41 meV an atom lower, which isn't used.", "method": "Plane-wave PAW DFT in our DFT code. rev-vdW-DF2 made the structures and vibrations, from starts that learned potentials proposed, and r²SCAN+rVV10, optB88-vdW and RPBE are single points on those structures. optB88-vdW is close kin to rev-vdW-DF2, so their agreement shows little, and RPBE has no dispersion, so it binds large fragments too weakly. A star marks what is adsorbed. Each fragment is alone in its cell on a clean face, where a film that grows is crowded and rough. Energies are electronic, with no zero-point energy unless they say so. The slab is Al56Co56, with its lowest 56 atoms held, in a cell of 1.60 nm² by 25 Å, with a dipole correction. Its k-mesh is 2×2 shifted for structures and 2×2 shifted for energies, which are extrapolated from a Gaussian smearing of 0.2 eV. Each energy had a search for lower electronic states. rev-vdW-DF2's also tested for a magnet, and the other methods have spin only where it found one. Wavenumbers are with the slab held still, so by the reduced mass the stretch of a bond to one of its atoms is too low, by up to about half where that atom is much the lighter. Reactants and products are each at their lowest found, and apart, from runs that aren't among those timed here. Atoms count as bonded within 1.22 times the sum of their covalent radii plus 0.1 Å, and hollows of different stacking aren't told apart.", "search": "The learned potential PET-MAD began 18 scans and 40 guesses with the bonds half made, and refined the lowest, which it also tried at 24 other places. Another learned potential climbed from 32 copies of the lowest tops. DFT tried 4 of the lowest paths, and a lower one may exist. Moves between sites and conformers are taken to be faster than the step. One calculator jumped between all these structures, which is the likely cause of any warning on its trajectory's energy.", "known_errors": ["Against 15 barriers of small molecules on Ru, Rh, Ir and NiAl, derived from measurements (three are those of functionals that match molecular beams, one of them RPBE), the mean absolute error was 0.41 eV (46% of the mean size) in rev-vdW-DF2, 0.50 (55%) in r²SCAN+rVV10, 0.35 (39%) in optB88-vdW and 0.16 (18%) in RPBE. On average rev-vdW-DF2 put the 7 from the gas 0.56 eV (77%) too low, the 5 splittings on the surface 0.29 eV (31%) too low and the 3 recombinations 0.28 eV (22%) too high. In rev-vdW-DF2, 29 differences between them of over 0.2 eV (0.87 on average) were 58% off, and 86% had the right sign. So rev-vdW-DF2 missed our pass mark (0.2 eV and 25%, with differences under 50% off and 85% right in sign). RPBE met it. Trends between faces are barely tested. No measured case had a halogen, a precursor or a large ligand, or was on Mo or a silicide.", "In all 26 whole reactions that were checked against tabulated enthalpies (of metal halides, carbonyls and RuO₄), all four methods put the way from the gaseous precursor to the film too far uphill, by a mean 1.6 to 1.9 eV a molecule (47% to 57% of the mean size). Their spread doesn't show this error, and how it's shared among the steps is unknown.", "A random 162 steps were searched again on PET-MAD alone, about three times as hard and from another seed. In rev-vdW-DF2 its top was over 0.1 eV lower (about 14% of a typical barrier) in 24, and that much higher in 11. Only 10 of the lower ones were converged saddles that lead to the products, and those were at most 0.5 eV lower.", "As a test of the program alone, VASP made r²SCAN+rVV10 single points on the same structures for 1099 steps of smaller fragments without spin. Its barriers differed from our DFT code's by a mean 0.004 eV (0.6% of their mean size), and by at most 0.03."], "outcome": "The top is a saddle that was converged on DFT's forces, with a negative curvature along its mode. DFT relaxations from its two sides gave the structures before and after it. Those could stop at 0.05 eV/Å, so either may be a shelf and no true minimum.", "top_above_the_reactants_eV": {"rev-vdW-DF2": 0.71, "r²SCAN+rVV10": 0.58, "optB88-vdW": 0.8, "RPBE": 0.83, "range": "0.25 eV, 34% of their mean size (0.22 eV without RPBE)"}, "reaction_energy_eV": {"rev-vdW-DF2": 0.25, "r²SCAN+rVV10": 0.07, "optB88-vdW": 0.38, "RPBE": 0.22, "range": "0.31 eV, 135% of their mean size (0.31 eV without RPBE)", "signs": "agree"}, "rates": {"about": "By transition-state theory, at kT/h over the highest in free energy of the top and the two sides, with no tunnelling, diffusion or count of equivalent paths. Where two fragments meet, a constant is per site, and is to be multiplied by both coverages. The adsorbate's atoms vibrate harmonically on a rigid slab, with imaginary modes and those under 50 cm⁻¹ raised to that, which understates the entropy of what is loosely bound.", "°C": [200, 300, 400], "forward": {"rev-vdW-DF2_zero_point_change_to_the_top_eV": -0.05, "rev-vdW-DF2_prefactor_over_the_top_at_300_°C_per_s": "6.4e+12", "log10_rate_constant_per_s": {"rev-vdW-DF2": [5.8, 7.0, 7.9], "r²SCAN+rVV10": [7.1, 8.2, 8.9], "optB88-vdW": [4.8, 6.2, 7.2], "RPBE": [4.5, 6.0, 7.0], "range": [2.6, 2.2, 1.9], "range_without_RPBE": [2.3, 2.0, 1.7]}}, "backward": {"rev-vdW-DF2_zero_point_change_to_the_top_eV": 0.0, "rev-vdW-DF2_prefactor_over_the_top_at_300_°C_per_s": "2.9e+12", "log10_rate_constant_per_s": {"rev-vdW-DF2": [7.6, 8.4, 9.1], "r²SCAN+rVV10": [7.1, 8.0, 8.7], "optB88-vdW": [8.0, 8.8, 9.4], "RPBE": [6.0, 7.1, 7.9], "range": [2.0, 1.7, 1.5], "range_without_RPBE": [0.9, 0.8, 0.7]}}}, "in_rev-vdW-DF2": {"apart": {"Al(N(CH3)2)(Me-amd)*": "Al to 2 Al and 1 Co; N to 1 Al", "Al(Me-amd)*": "Al to 2 Al and 2 Co", "N(CH3)2*": "N to 1 Al and 1 Co; H to 1 Co"}, "along_the_path": {"before": {"eV_against_the_top_on_the_structures_mesh": -0.73, "parting_Al1–N6_Å": 1.94, "bonded": "Al to 2 Al and 1 Co; N to 1 Al"}, "top": {"eV_against_the_top_on_the_structures_mesh": 0.0, "parting_Al1–N6_Å": 2.41, "bonded": "Al to 2 Al and 2 Co; N to 1 Al"}, "after": {"eV_against_the_top_on_the_structures_mesh": -0.29, "parting_Al1–N6_Å": 3.38, "bonded": "Al to 2 Al and 2 Co; H to 1 Co; N to 1 Al and 1 Co"}}, "at_the_top": {"bonds_to_the_slab_Å": {"Al1–Co(s)": [2.43, 2.51], "Al1–Al(s)": [2.56, 3.01], "N6–Al(s)": [2.05]}, "own_bonds_Å": {"Al1–N6": 2.41, "C2–N6": 1.47, "N6–C7": 1.48, "Al1–N15": 1.95, "C11–N15": 1.45, "Al1–C16": 2.36, "N15–C16": 1.34, "C16–C17": 1.5, "Al1–N21": 1.93, "C16–N21": 1.34, "N21–C22": 1.44}, "bader_charge_e": 0.27, "bader_charges_e": {"Al1": 1.85, "C2": 0.29, "N6": -1.32, "C7": 0.3, "C11": 0.36, "N15": -1.35, "C16": 0.98, "C17": 0.01, "N21": -1.37, "C22": 0.36}, "work_function_eV": {"clean": 5.01, "with_it": 3.73}, "d_band_centre_of_the_bonded_atoms_when_clean_eV": -0.72, "largest_move_of_a_slab_atom_Å": 0.1, "wavenumbers_cm-1": "155i 31 43 48 55 64 95 100 105 132 138 155 182 199 215 234 250 264 275 285 315 317 348 465 502 554 578 586 795 872 932 1001 1009 1058 1063 1084 1087 1107 1112 1122 1136 1172 1247 1347 1347 1378 1381 1398 1399 1412 1415 1426 1427 1439 1440 1441 1445 1447 1498 1510 2679 2870 2885 2887 2894 2940 2940 2943 2949 2960 2970 2978 2991 3016 3052", "structure_Å": "Al1 0.00 0.00 1.84; C2 1.34 -2.92 2.46; H3 2.21 -3.54 2.73; H4 0.74 -2.73 3.37; H5 0.68 -3.52 1.78; N6 1.75 -1.65 1.83; C7 2.69 -0.99 2.75; H8 3.62 -1.56 2.86; H9 2.23 -0.88 3.75; H10 2.95 0.02 2.40; C11 -2.10 -1.40 3.82; H12 -2.99 -0.80 4.07; H13 -1.86 -2.05 4.68; H14 -2.38 -2.05 2.97; N15 -0.98 -0.59 3.42; C16 -0.55 0.50 4.07; C17 -1.09 0.97 5.39; H18 -1.92 1.68 5.21; H19 -1.48 0.13 5.98; H20 -0.32 1.50 5.96; N21 0.38 1.14 3.36; C22 1.05 2.35 3.75; H23 0.35 3.19 3.91; H24 1.65 2.22 4.66; H25 1.73 2.65 2.94; Al(s) -1.36 1.94 -0.01; Al(s) 1.03 -1.36 -0.07; Co(s) 0.96 1.11 -0.20; Co(s) -1.29 -0.51 -0.16"}}, "notes": ["Whatever has over nine atoms other than H is in a wider cell than the rest. Each energy is taken against its own cell's clean slab."], "run_times": ["a search for a fragment's poses with the learned potential PET-MAD (137 atoms): 1,915 s on 16 vCPUs (Intel Xeon).", "a search for a step's saddles with the learned potential PET-MAD (137 atoms): 1,583 s on 16 vCPUs (Intel Xeon).", "rev-vdW-DF2 search for a saddle and its ends in our DFT code, with the learned potential PET-MAD choosing the steps, 2 runs (137 atoms): 684 to 2,915 s each on 16 vCPUs (AMD EPYC, Intel Xeon).", "rev-vdW-DF2 relaxation of a slab in our DFT code (112 atoms): 90 s on 16 vCPUs (AMD EPYC).", "rev-vdW-DF2 single point on a slab in our DFT code, with a search for lower electronic states, 3 runs (112 to 137 atoms): 39 to 3,899 s each on 16 vCPUs (AMD EPYC, Intel Xeon).", "r²SCAN+rVV10 single point on a slab in our DFT code, with a search for lower electronic states, 2 runs (112 to 137 atoms): 229 to 614 s each on 16 vCPUs (AMD EPYC, Intel Xeon).", "optB88-vdW single point on a slab in our DFT code, with a search for lower electronic states, 2 runs (112 to 137 atoms): 55 to 59 s each on 16 vCPUs (AMD EPYC).", "RPBE single point on a slab in our DFT code, with a search for lower electronic states, 2 runs (112 to 137 atoms): 37 to 57 s each on 16 vCPUs (AMD EPYC).", "searches for saddles and their ends with a learned potential, and not DFT (137 atoms): 19 s on one shared H100.", "rev-vdW-DF2 force constants of an adsorbate by finite differences in our DFT code, 5 runs (137 atoms): 619 to 2,995 s each on 16 vCPUs (AMD EPYC, Intel Xeon)."]}